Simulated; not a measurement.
{"formula": "Ba2TmNbO6", "space_group": "Fm-3m", "property": "band gap", "method": {"name": "HSE06, without phonons or spin–orbit coupling", "program": "our DFT code"}, "notes": ["Real 4f levels can lie within the gap, and absorb light below it.", "The remaining notes are on the crystal's structure and ground state.", "Tm is calculated as trivalent, with its 4f electrons held in the core, so their moment and levels are left out. Its PAW file is pslibrary's, regenerated with an added f projector that was set by agreement with VASP.", "Tm's empty 4f level may really lie below the conduction band, and narrow the gap."], "values": {"band_gap_eV": 4.5, "gap_type": "direct", "valence_top_at": "Γ", "conduction_bottom_at": "Γ", "least_direct_gap_eV": 4.5}, "structure": {"cell": {"a": 8.396}, "sites": [["Ba", "8c", 0.25, 0.25, 0.25], ["Tm", "4a", 0, 0, 0], ["Nb", "4b", 0.5, 0.5, 0.5], ["O", "24e", 0.2622, 0, 0]], "relaxed_in": "r²SCAN", "starting_structure": "a calculated one from the Materials Project"}, "ground_state": {"method": "r²SCAN", "program": "our DFT code", "energy_above_hull_meV_per_atom": 0, "band_gap_eV": 3.53, "magnetic_order_without_4f_moments": "none"}, "notes_on_the_results": {"on_the_method": {"known_error": "In our tests on 35 oxides of early transition metals to which it gave over 4 eV, HSE06's gap was always wider than the measured one, mostly an edge of absorption, by 1.0 eV on average."}}, "run_times": {"this_property": ["Our DFT code, HSE06 single point (10 atoms, 4×4×4 k-mesh): 16 s on 16 vCPUs (AMD EPYC)."]}}